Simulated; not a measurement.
{"formula": "V2RhGa", "space_group": "P4/mmm", "property": "magnetic ground state among collinear orders", "method": {"name": "r²SCAN", "program": "dft", "known_error": "On metals of V to Ni other than oxides and halides in our tests, it told rightly whether a magnet has a net moment or is an antiferromagnet in 82 of 96, made strong magnets' net moments 14% too large on average, and gave moments to 13 of 22 that have no magnetic order. Its competing phases and elements may have used any of our builds. Put on one zero, their energies agreed within 0.13 meV per atom in nine of ten, but about one magnetic run in fifty ended in another state."}, "notes": ["The moments are spins alone, and a site's is that within a sphere whose radius is about 0.4 of its atom's shortest bond.", "Plain r²SCAN's moments in the antiferromagnetic metals that we tested were about right where the measured ones are large, but 1 to 2 μB too high where those are about 2 μB or less. Plain r²SCAN also gives moments, small or large, to many metals that have no magnetic order."], "caution": "Some of these results are doubtful; see the notes after them.", "values": {"magnetic_order": "antiferromagnetic", "kind_of_order_is_decided_in_this_method": true, "net_moment_μB_per_formula_unit": 0.0, "site_moments_μB": {"V": [1.12, -1.12]}, "list_of_orders": [{"order": "the ground state's order (spins opposed in all of the V–V pairs at 2.57 Å and none at 4.07 Å)", "energy_meV_per_magnetic_atom": -25}, {"order": "spins opposed in all of the V–V pairs at 2.57 Å and half at 4.07 Å", "energy_meV_per_magnetic_atom": -24}, {"order": "spins opposed in all of the V–V pairs at 2.57 Å and all at 4.07 Å (0.8 μB on V)", "energy_meV_per_magnetic_atom": -19.0}, {"order": "no moments", "energy_meV_per_magnetic_atom": 0}]}, "structure": {"cell": {"a": 3.649, "c": 4.117}, "sites": [["V", "2e", 0, 0.5, 0.5], ["Rh", "1a", 0, 0, 0], ["Ga", "1c", 0.5, 0.5, 0]], "relaxed_in": "r²SCAN", "starting_structure": "a calculated one from the Alexandria database"}, "ground_state": {"method": "r²SCAN", "program": "dft", "energy_above_hull_meV_per_atom": 70}, "notes_on_the_results": {"notes": ["By their coarse meshes of k-points, the list's energies can be several meV off.", "Spins are opposed in all of the V–V pairs at 2.58 Å and in none at 3.65 Å. The spins form alternating (100) layers, 1.8 Å apart.", "This is the lowest state found from nine collinear starts. The list's distances and energies, per V, are from rougher runs with fewer k-points, on the structure relaxed from parallel spins. With the two compared states relaxed and with the full k-points, this state lies 33 meV per V below the state without moments."]}}